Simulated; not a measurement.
{"formula": "CrO3", "space_group": "Ama2", "property": "point defect", "of": {"defect": "O vacancy", "site": ["O", "4b", 0.25, 0.2778, 0.1313]}, "method": {"name": "HSE06 supercell at one k-point, with the atoms held where r²SCAN+rVV10 left them after a search in PBEsol, and corrected for its size, with a higher spin's energy counted from its closed shell's by a second code", "program": "VASP 6.6.1, with our DFT code for the band gap and the permittivities, our DFT code for the energy of a higher spin against its closed shell, and pydefect 0.10.1 for the correction", "known_error": "Seven anion vacancies' levels were 0.5 eV from measured ones on average. None of those checks against measurement had a state whose energy was counted from its closed shell's by a second code, as one is here."}, "notes": ["In such a compound of Cr, HSE06's gap may be too wide as well as too narrow, and the levels' depths err with it.", "The remaining notes are on the crystal's structure and ground state.", "The gap in r²SCAN+rVV10 is typically 20 to 30% too narrow, by our tests."], "caution": "Some of these results are doubtful; see the notes after them.", "structure": {"cell": {"a": 5.684, "b": 8.253, "c": 4.683}, "sites": [["Cr", "4b", 0.25, 0.1033, 0], ["O", "4a", 0, 0, 0.1158], ["O", "4b", 0.25, 0.1192, 0.6679], ["O", "4b", 0.25, 0.2778, 0.1313]], "relaxed_in": "r²SCAN+rVV10", "starting_structure": "a calculated one from the Materials Project"}, "values": {"host_band_gap_eV": 3.41, "stable_charges": [2, 1, 0], "further_charges_may_be_stable": true, "transition_levels": [{"charges": "+2/+1", "above_valence_band_eV": null, "below_conduction_band_eV": null}, {"charges": "+1/0", "above_valence_band_eV": 1.59, "below_conduction_band_eV": 1.82}]}, "ground_state": {"method": "r²SCAN+rVV10", "program": "our DFT code", "energy_above_hull_meV_per_atom": 43, "magnetic_order": "none"}, "notes_on_the_results": {"notes": ["Charges from +2 to 0 were calculated, in a supercell of 64 atoms whose images lie 10.0 Å apart. There, at one mean-value k-point, away from Γ, VASP relaxed seven defect structures with PBEsol, and then, with r²SCAN+rVV10, the best at each charge that the defect held. A relaxation stops, often at its first step in the second functional, once it is predicted to gain under 4 meV more in the first or 8 meV in the second, and that gain is counted. One that runs out of steps may have up to 50 meV left. The size correction (after Kumagai and Oba) uses a static permittivity of 3.9 to 11.0 by axis. Of the two sites on which it settled, it is on the one that is lowest at a charge of +2, by 0.33 eV in PBEsol. Its other charges were started only there, and on another site its levels may differ.", "VASP then ran HSE06 on three of the defect's structures and on the perfect cell, with the atoms held. Those are the states that were stable in r²SCAN or might become so, and the hybrid hasn't tested any other charge. The valence-band top is the perfect cell's highest level, moved by r²SCAN's step from its k-point to the true top, and the gap of 3.4 eV is HSE06's by our DFT code.", "As the Fermi level rises through the gap, the defect's charge goes from +2 to +1, then 0. (+1/0) lies 1.59 eV above the valence-band top and 1.82 eV below the conduction-band bottom. No negative state was found to be stable in the gap.", "At a charge of +2, one O atom nearby moves 1.8 Å, to lie between two empty sites, and then has 1 Cr at 1.55 Å. At a charge of +1, with one unpaired electron and 49% of the atoms' spin on one Cr, one O atom nearby moves 2.1 Å, into the empty site (so that the vacancy is then on that atom's site), and then has 1 Cr at 1.55 Å. At a charge of 0, with two unpaired electrons and 75% of the atoms' spin on two Cr, one O atom nearby moves 1.9 Å, into the empty site (so that the vacancy is then on that atom's site), and then has 1 Cr at 1.56 Å.", "Where a closed shell's last filled and first empty orbitals lay close in energy and were at least partly localised, our DFT code relaxed it in r²SCAN+rVV10 both without spin and as a triplet. For the charge of 0, where they lay 0.27 eV apart, the triplet was then relaxed in VASP too, and there it lies 1.32 eV lower than the closed shell once the spread carriers have moved with the band edges (0.40 eV lower before), and so takes its place. Our DFT code then ran HSE06 on both spins, each held at its own structure in r²SCAN+rVV10. The higher spin's energy is VASP's for the closed shell plus our DFT code's difference, and its atoms' spins are our DFT code's, by Hirshfeld's partition. In HSE06 the triplet at 0 is 1.02 eV lower than the closed shell, and takes its place. No state with opposed spins and no net moment was sought.", "At a charge of +1, HSE06 leaves a force of 3.3 eV/Å, net of any in the perfect cell, on an atom, so that state might gain up to some tenths of an eV by relaxing.", "It didn't settle on every site, so a lower one may have been missed. No run was made at a negative charge, since the search stops where PBEsol shows no level of the defect's own for more electrons, so such a state isn't ruled out.", "Each charge's spin was chosen at a k-point that splits degenerate levels, and in PBEsol unless another came close there or a triplet was run as above, so a higher one may be the true one. At a charge of +1 and 0 the vacancy has moved from the site that is named to a neighbouring one, which may be of another kind. Only the nearest neighbours are listed, so longer bonds may be left out.", "At one or more charges, the potentials at the distant atoms, on which the correction for the supercell's size is aligned, disagree among themselves. So that correction is unusually uncertain there, and the values that it's likeliest to spoil aren't given."]}, "run_times": {"this_property": ["Our DFT code, r²SCAN single point, 2 runs (8 atoms): 6 s (90 k-points) and 12 s (384 k-points) on 4 vCPUs (AMD EPYC).", "Our DFT code, r²SCAN single point with band energies, 3 runs (8 atoms, 90 k-points): from 8 s (bands at 34 k-points) to 14 s (bands at 103 k-points) on 4 vCPUs (AMD EPYC), summing to 33 s.", "Our DFT code, HSE06 single point with band energies (8 atoms, 90 k-points, bands at 2 k-points): 33 s on 16 vCPUs (AMD EPYC).", "Our DFT code, r²SCAN single point with band energies (8 atoms, 180 k-points, bands at 4 k-points): 7 s on 4 vCPUs (AMD EPYC).", "Our DFT code, r²SCAN DFPT Γ-point phonons, permittivity and Born charges with their ground state (8 atoms, 144 k-points, further k-points of its own for the field's response): 13 s on 16 vCPUs (AMD EPYC).", "pydefect, finite-size charge corrections, 10 runs: 2 to 4 s each on 4 vCPUs (AMD EPYC), summing to 26 s.", "Our DFT code, r²SCAN+rVV10 relaxation of a supercell's atoms, to compare its spins, 2 runs (63 atoms, 1 k-point): 34 s (2 steps) and 3.1 min (spin-polarised, 7 steps) on 4 vCPUs (Intel Xeon).", "Our DFT code, HSE06 single point of a supercell, to compare its spins, 2 runs (63 atoms, 1 k-point): 2.8 min (spin-polarised) and 2.9 min on 4 vCPUs (Intel Xeon).", "Its runs, timed or not, include those on the perfect crystal, and the semilocal search for the defect's structures."]}}